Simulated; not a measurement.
{"formula": "GaAlN2", "space_group": "Pmc2_1", "property": "point defect", "of": {"defect": "Ga on Al's site"}, "method": {"name": "HSE06 supercell at one k-point, with the atoms held where r²SCAN left them after a search in PBEsol, and corrected for its size", "program": "VASP 6.6.1, with our DFT code for the band gap and the permittivities, and pydefect 0.10.1 for the correction", "known_error": "This sort of defect wasn't checked systematically, but donors' levels deeper than 0.1 eV were 0.3 eV from measured ones on average, and anion vacancies' 0.5 eV."}, "notes": ["Charges from +2 to −2 were calculated, in a supercell of 64 atoms whose images lie 9.8 Å apart. There, at one mean-value k-point, away from Γ, VASP relaxed twelve defect structures with PBEsol, and then, with r²SCAN, the best at each charge that the defect held. A relaxation stops, often at its first step in the second functional, once it is predicted to gain under 4 meV more in the first or 8 meV in the second, and that gain is counted. One that runs out of steps may have up to 50 meV left. The size correction (after Kumagai and Oba) uses a static permittivity of 8.6 to 9.7 by axis.", "VASP then ran HSE06 on one of the defect's structures and on the perfect cell, with the atoms held. Those are the states that were stable in r²SCAN or might become so, and the hybrid hasn't tested any other charge. The valence-band top is the perfect cell's highest level, moved by r²SCAN's step from its k-point to the true top, and the gap of 4.4 eV is HSE06's by our DFT code.", "An electron that might trap itself beside it wasn't sought. Only the nearest neighbours are listed, so longer bonds may be left out.", "The remaining notes are on the crystal's structure and ground state.", "The gap in r²SCAN is typically 20 to 30% too narrow, by our tests."], "caution": "Some of these results are doubtful; see the notes after them.", "values": {"host_band_gap_eV": 4.38, "stable_charges": [0], "transition_levels": []}, "structure": {"cell": {"a": 3.145, "b": 5.438, "c": 5.093}, "sites": [["Ga", "2a", 0, 0.1683, 0], ["Al", "2b", 0.5, 0.3342, 0.4995], ["N", "2a", 0, 0.1734, 0.385], ["N", "2b", 0.5, 0.3404, 0.8712]], "relaxed_in": "r²SCAN", "starting_structure": "an ordered model of a disordered alloy, made by putting other elements into a structure from the Materials Project or the Crystallography Open Database and relaxing it with the learned potential PET-OMat"}, "ground_state": {"method": "r²SCAN", "program": "our DFT code", "energy_above_hull_meV_per_atom": 3, "magnetic_order": "none"}, "notes_on_the_results": {"notes": ["The defect is neutral at every Fermi level, with no level found in the gap. No positive state was found to be stable in the gap. No negative state was found to be stable in the gap.", "Counting from the valence-band top, the study from r²SCAN's energies, in the same gap, has no level in the gap.", "At a charge of 0, it has 4 N at 1.95 Å, where Al had 4 N at 1.89 Å.", "HSE06 often makes so wide a gap too narrow, by a few tenths of an eV or, in the widest, by over 2 eV, so levels may lie further from one edge or both than is given, and one just inside the true gap may be missed."]}, "run_times": {"this_property": ["Our DFT code, r²SCAN single point (8 atoms, 108 k-points): 5 s on 4 vCPUs (AMD EPYC).", "Our DFT code, HSE06 single point (8 atoms, 72 k-points): 9 s on 16 vCPUs (AMD EPYC).", "Our DFT code, r²SCAN single point with band energies (8 atoms, 250 k-points, bands at 4 k-points): 7 s on 4 vCPUs (AMD EPYC).", "Our DFT code, r²SCAN DFPT Γ-point phonons, permittivity and Born charges with their ground state (8 atoms, 108 k-points, further k-points of its own for the field's response): 10 s on 16 vCPUs (AMD EPYC).", "pydefect, finite-size charge corrections, 12 runs: 2 to 3 s each on 4 vCPUs (AMD EPYC), summing to 28 s.", "Its runs, timed or not, include those on the perfect crystal, and the semilocal search for the defect's structures."]}}